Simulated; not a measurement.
{"formula": "Y3WO7", "space_group": "C222_1", "property": "electronic permittivity and Born charges", "method": {"name": "HSE06 perturbation theory, with the ions held, on the structure from r²SCAN+U (U = 3 eV on W), in its magnetic order", "program": "dft", "known_error": "In our tests of HSE06 on 15 magnetic insulators, beside four in which it gave no value or didn't finish, the electronic permittivity was typically 6% from the measured one, and no crystal's mean error was much over 10%, except in two compounds of Eu, whose values were 20 and 51% too high, but no tested crystal had a moment on a 4d or 5d metal."}, "notes": ["The indices and the reflectance, at normal incidence, hold well below the gap and above the vibrations, and the polarisability is by Clausius and Mossotti's relation. A single permittivity is a mean over directions, and the single index and the reflectance follow from the mean electronic permittivity. The principal indices are listed lowest first, and the birefringence is their spread.", "Tensors have x along a and y in the plane of a and b, and a Born tensor is that of the atom at its site's listed position, with a row for each direction of the field. An element's sites are numbered in the structure's order.", "The structure's stability wasn't tested in HSE06.", "The values leave out spin–orbit coupling.", "The remaining notes are on the crystal's structure and ground state.", "The gap in r²SCAN+U may be too narrow, but a U on Mo or W can also open a gap in a crystal that is really a metal.", "The magnetic orders were compared without spin–orbit coupling, which is strong on W, and can change which is lowest.", "r²SCAN+U can choose the wrong magnetic order, or give one to a crystal that really has none.", "A U can give moments to a compound with one d electron that really has none, as it does the metal SrVO₃, and VO₂, whose ions really pair."], "caution": "Some of these results are doubtful; see the notes after them.", "values": {"electronic_permittivity": 4.2, "refractive_index": 2.05, "principal_refractive_indices": [2.027, 2.054, 2.067], "birefringence": 0.039, "reflectance_below_the_gap": 0.118, "electronic_polarisability_Å3_per_formula_unit": 17.7, "electronic_permittivity_tensor": [[4.27, 0, 0], [0, 4.22, 0], [0, 0, 4.11]], "born_charges_e": [{"site": "Y1", "mean": 3.88, "tensor": [[4.11, 0, 0], [0, 3.32, -0.04], [0, 0, 4.21]]}, {"site": "Y2", "mean": 3.96, "tensor": [[3.79, -0.22, -0.02], [0.14, 4.43, 0.01], [0, 0, 3.66]]}, {"site": "W", "mean": 6.5, "tensor": [[7.23, 0, 0], [0, 6.43, 0.67], [0, 1.42, 5.84]]}, {"site": "O1", "mean": -2.58, "tensor": [[-2.87, 0, 0.01], [0, -2.43, 0], [0.01, 0, -2.45]]}, {"site": "O2", "mean": -2.6, "tensor": [[-1.62, 0, 0], [0, -1.73, 0], [0, 0, -4.44]]}, {"site": "O3", "mean": -2.65, "tensor": [[-2.82, 0, 0.01], [0, -2.75, 0], [0.01, 0, -2.37]]}, {"site": "O4", "mean": -2.62, "tensor": [[-2.89, 1.15, -0.2], [1.18, -2.94, 0.15], [-0.38, 0.32, -2.03]]}, {"site": "O5", "mean": -2.62, "tensor": [[-2.92, 1.11, 0.19], [1.14, -2.91, -0.14], [0.38, -0.31, -2.03]]}]}, "structure": {"cell": {"a": 7.409, "b": 10.46, "c": 7.416}, "sites": [["Y", "4a", 0.0027, 0, 0], ["Y", "8c", 0.2332, 0.2659, 0.7504], ["W", "4a", 0.5001, 0, 0], ["O", "4b", 0, 0.1312, 0.25], ["O", "4b", 0, 0.5736, 0.25], ["O", "4b", 0, 0.864, 0.25], ["O", "8c", 0.1972, 0.3771, 0.029], ["O", "8c", 0.1988, 0.3775, 0.4718]], "relaxed_in": "r²SCAN+U (U = 3 eV on W)", "starting_structure": "a calculated one from the Alexandria database"}, "ground_state": {"method": "r²SCAN+U", "program": "dft", "energy_above_hull_meV_per_atom": 15, "magnetic_order": "ferromagnetic", "kind_of_order_is_decided_in_this_method": false}, "notes_on_the_results": {"notes": ["Where the gap without exact exchange is narrow or closed, as it is here, HSE06's electronic permittivity can be far off.", "The remaining notes are on the crystal's structure and ground state.", "The crystal's structure is within 0.1 Å of space group Cmcm.", "The lowest calculated mixture of competing phases rests on the fitted energy of W, with which that metal's compounds are usually off by 0.1 eV for each of its atoms, and seldom by over 0.3. Alloys and other metal-rich compounds of W are left out in r²SCAN+U, and one of them might lower the mixture.", "The magnetic order is undecided, since the lowest states are too close to rank with confidence.", "The gap depends on the order: in r²SCAN+U and on the same k-points, another state, with opposed spins and no net moment, has a gap that is 0.16 eV wider."]}, "run_times": {"this_property": ["HSE06 single point (22 atoms, 16 k-points, spin-polarised): 4.3 min on 16 vCPUs (Intel Xeon).", "HSE06 DFPT permittivity and Born charges with their ground state (22 atoms, 16 k-points, spin-polarised): 23 min on 32 vCPUs (AMD EPYC).", "Together these used 14 vCPU-hours."]}}